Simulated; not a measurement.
{"formula": "ZrP2O7", "space_group": "Pnnm", "property": "Bader charges", "method": {"name": "r²SCAN, with Bader's analysis of the density", "program": "our DFT code", "known_error": "In our tests on over 100 crystals, our DFT code's and VASP's mean charges of an element differed by 0.01 e in the median, and by about 0.3 e at most, in perchlorates, where our DFT code's match a calculation with all the electrons."}, "notes": ["Sites are numbered by element in the order of the structure's list, and are given only where an element's atoms differ by 0.05 e or more.", "A Bader charge is not an oxidation state: in a salt it's usually smaller, and in an alloy it also counts how the atoms share the space.", "Our own script averages the atoms' charges, and gives any maximum of the density on a bond between two like atoms of a non-metal or metalloid to those atoms.", "The remaining notes are on the crystal's structure and ground state.", "A real form can lie above another if it is made at high pressure or temperature. DFT can also misrank two forms, as r²SCAN puts rutile above anatase, and hcp Co above bcc.", "The gap in r²SCAN is typically 20 to 30% too narrow, by our tests."], "caution": "The crystal's structure or ground state is in some doubt; see the notes after the results.", "structure": {"cell": {"a": 6.797, "b": 8.482, "c": 5.442}, "sites": [["Zr", "2a", 0, 0, 0], ["P", "4g", 0.1889, 0.3932, 0], ["O", "2c", 0, 0.5, 0], ["O", "4g", 0.1189, 0.2242, 0], ["O", "8h", 0.198, 0.933, 0.2691]], "relaxed_in": "r²SCAN", "starting_structure": "a measured one from the Crystallography Open Database"}, "values": {"mean_charges_e": {"Zr": 2.86, "P": 3.94, "O": -1.53}, "charges_of_unlike_sites_e": {"O1": -1.63, "O2": -1.52, "O3": -1.52}, "mean_basin_volumes_Å3": {"Zr": 10.0, "P": 2.7, "O": 17.5}}, "ground_state": {"method": "r²SCAN", "program": "our DFT code", "energy_above_hull_meV_per_atom": 19, "magnetic_order": "none"}, "notes_on_the_results": {"notes": ["The basins leave out 12% of the cell, where the density is under 0.001 electrons per bohr³.", "The remaining notes are on the crystal's structure and ground state.", "Its volume ends 6% larger than in the measured structure from which it began, which is beyond the usual error.", "The crystal lies 19 meV per atom above another structure of this formula, one built by analogy with a form of HfP₂O₇, in space group P2_1/c."]}, "run_times": {"this_property": ["Our DFT code, r²SCAN single point with Bader charges (20 atoms, 120 k-points): 72 s on 4 vCPUs (Intel Xeon)."]}}